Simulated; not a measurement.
{"material": "ZrO2 with Si on 6.25% of the cation sites, as a (001) film at 0% biaxial strain", "wanted": "its permittivity, stiffness and piezoelectric constants", "series": ["Fluorite oxides with 2 Si on cation sites, in a cell of 32 formula units, as a (001) film at 0% strain: the host changes", "ZrO2 with 2 X on cation sites, in a cell of 32 formula units, as a (001) film at 0% strain: the element X changes", "ZrO2 with n Si on cation sites, in a cell of 32 formula units, as a (001) film at 0% strain: the number n changes", "ZrO2 with 2 Si on cation sites, in a cell of 32 formula units, as a (001) film: the strain changes"], "method": "Plane-wave PAW DFT in our DFT code, at 0 K, in a neutral periodic cell of 32 formula units, Zr30Si2O64, with a smooth cutoff centred at 570 eV (510 in HSE06). Structures were searched with the learned potential PET-MAD, and relaxed on the forces of r²SCAN+rVV10. The cations are in one fixed quasi-random arrangement. The search for the tetragonal phase leans against forms in which Hf and Zr lose their eighth bond, so such a form can lie lower. The film is a bulk cell with no surfaces, whose plane is held at this strain from the same composition's stress-free polar phase (positive is tensile). It can stretch and shear out of that plane. The other phases are clamped to that plane, each in the lowest of the orientations that fit it best. One that wasn't found may last in an orientation that fits less well. Values in r²SCAN, PBEsol and LDA are each relaxed again in that functional, on its own lattice. Gaps are between the last filled and the first empty level on four k-points that include Γ, after a search for lower electronic states, and HSE06's are on the r²SCAN+rVV10 structures. Optical permittivities and Born charges are by perturbation theory, on k-points that our DFT code refines. The ions' harmonic response, the stiffness and the Berry phases are by finite differences on the k-point (¼, ¼, ¼).", "definitions": "Permittivities are relative and at fixed strain, stiffnesses are at fixed field, and piezoelectric constants are the proper ones. All are those of one domain, with no part from moving walls, hopping defects or a change of phase. Axes 1, 2 and 3 are x, y and z, which lie along or near each cell's a, b and c. In the polar phase a is the long axis, and c points along the polarisation as counted from the fluorite structure. The tetragonal phase has a cell like the fluorite's, and its fourfold axis is that of its largest shift, which is usually a. d33f is along the normal of the film, with the plane across it clamped. A mean is a third of the trace. Stiffnesses are the slopes of the stress in the strained state, and C13 is that of σ3. The effective polar frequency is that at which one vibration with all the Born charges' strength would give the ions' part of the permittivity. The shifts are means along axis 3, for a field or a strain along it, and linearity is tested only there. Coordinations are Hoppe's effective ones.", "known_errors": ["Mean errors of r²SCAN+rVV10 against measurements at room temperature, with marks that were set beforehand: monoclinic and polar fluorites' static permittivity, 17% on 4 values (mark 25%); bulk yttria-stabilised zirconia's static permittivity, 21% on 4 values (mark 20%) and 44% on 1 change with doping, which misses; doped tetragonal and cubic films' static permittivity, 41% on 6 values (mark 25%), which misses; yttria-stabilised zirconia's optical permittivity, 9% on 1 value (mark 10%).", "For HfO2 and its alloys alone, the sizes were off by these amounts: static permittivity −31 to +145% (8 values).", "For ZrO2 and its alloys alone, the sizes were off by these amounts: static permittivity −11 to +27% (6 values); optical permittivity +9% (1 value).", "Laboratories differ by up to about half on these permittivities. Stiffnesses, piezoelectric constants, strained films and uncompensated vacancies weren't checked against measurements.", "Against denser k-meshes, in one or two doped cells, the semilocal permittivities, stiffnesses and e33 moved by 0.2% at most, and the shears' e by under 2%, but the one k-point splits tetragonal HfO2's two equal principal values by up to 6%.", "In 16 polar cells VASP, along our DFT code's patterns of shifts, differed on average by 2.9% in the ions' part of ε33, 3.7% in e33 and 0.6% in C33.", "In 3 doped hafnias, the standard deviation between two or three quasi-random arrangements was 0 to 2% in the monoclinic phase's mean static permittivity, 1 to 5% in the polar one's, 18 to 39% in the tetragonal one's and 7 to 43% in e33.", "In 5 doped zirconias, the standard deviation between two or three quasi-random arrangements was 0 to 1% in the monoclinic phase's mean static permittivity, 1 to 10% in the polar one's, 2 to 7% in the tetragonal one's and 3 to 32% in e33."], "doubts": ["Some of these results are doubtful; see the notes after them."], "phases": {"polar orthorhombic (Pca2₁)": {"not_found": "It distorted past our own limits for counting it as that phase, or changed its variant. It ended 0.26 Å rms from the pure polar phase, with 3 atoms over 0.7 Å from its sites, and 27% of the way to the Pbcn phase."}, "tetragonal (P4₂/nmc)": {"orientation": "It has its fourfold axis in the film's plane.", "mean_static_permittivity": {"r²SCAN+rVV10": 36.3, "r²SCAN": 40.4, "PBEsol": 38.8, "LDA": 32.4}, "static_permittivity_normal_to_the_film": {"r²SCAN+rVV10": 41.2, "r²SCAN": 46.8, "PBEsol": 45.1, "LDA": 36.9}, "static_permittivity's_principal_values": {"r²SCAN+rVV10": [19.1, 34.7, 55.1], "r²SCAN": [19.4, 34.4, 67.3], "PBEsol": [20.4, 35.0, 61.0], "LDA": [19.8, 33.5, 44.0]}, "mean_optical_permittivity": {"r²SCAN+rVV10": 4.92, "r²SCAN": 4.89, "PBEsol": 5.36, "LDA": 5.36}, "gap_eV": {"r²SCAN+rVV10": 4.66, "r²SCAN": 4.64, "PBEsol": 4.11, "LDA": 4.13, "HSE06": 5.82}, "lattice_constants_A": {"r²SCAN+rVV10": [5.306, 5.049, 5.056], "r²SCAN": [5.328, 5.06, 5.068], "PBEsol": [5.29, 5.038, 5.047], "LDA": [5.237, 5.004, 5.006]}, "share_of_Hf_and_Zr_with_eight_bonds_of_those_that_vacancies_allow": {"r²SCAN+rVV10": 0.53, "r²SCAN": 0.53, "PBEsol": 0.53, "LDA": 0.53}, "what_explains_them_in_r²SCAN+rVV10": {"angles_deg": [89.9, 86.6, 90.0], "volume_per_cation_site_A3": 33.8, "density_g_per_cm3": 5.86, "by_element": {"Si": {"coordination": 4.0, "bond_A": 1.669, "bader_charge_e": 3.31, "mean_born_charge_e": 3.93, "shift_against_O_pm_per_MV_per_cm": 1.22}, "Zr": {"coordination": 6.3, "bond_A": 2.134, "bader_charge_e": 2.69, "mean_born_charge_e": 5.35, "shift_against_O_pm_per_MV_per_cm": 1.5}, "O": {"coordination": 2.9, "bond_A": 2.075, "bader_charge_e": -1.37, "mean_born_charge_e": -2.63}}, "mean_stress_in_the_plane_GPa": 1.0, "anions'_mean_tetragonal_shift_along_a_b_c_A": [0.34, 0.0, 0.05], "effective_polar_frequency_per_cm": 243, "ions'_part_of_the_permittivity_33": {"linear": 36.1, "between fields of ±1 MV/cm": 36.2}}}, "monoclinic (P2₁/c)": {"orientation": "It has its long axis (when stress-free) along the film's normal and its twofold axis in the film's plane.", "mean_static_permittivity": {"r²SCAN+rVV10": 19.3, "r²SCAN": 19.8, "PBEsol": 19.9, "LDA": 18.8}, "static_permittivity_normal_to_the_film": {"r²SCAN+rVV10": 17.1, "r²SCAN": 17.5, "PBEsol": 17.8, "LDA": 16.8}, "static_permittivity's_principal_values": {"r²SCAN+rVV10": [16.7, 18.6, 22.5], "r²SCAN": [17.1, 19.0, 23.2], "PBEsol": [17.4, 19.1, 23.3], "LDA": [16.5, 18.1, 21.7]}, "mean_optical_permittivity": {"r²SCAN+rVV10": 4.74, "r²SCAN": 4.72, "PBEsol": 5.16, "LDA": 5.15}, "gap_eV": {"r²SCAN+rVV10": 4.29, "r²SCAN": 4.29, "PBEsol": 3.77, "LDA": 3.77, "HSE06": 5.41}, "lattice_constants_A": {"r²SCAN+rVV10": [5.306, 5.049, 5.374], "r²SCAN": [5.328, 5.06, 5.387], "PBEsol": [5.29, 5.038, 5.362], "LDA": [5.237, 5.004, 5.318]}, "what_explains_them_in_r²SCAN+rVV10": {"angles_deg": [90.0, 101.1, 90.0], "volume_per_cation_site_A3": 35.31, "density_g_per_cm3": 5.609, "by_element": {"Si": {"coordination": 4.0, "bond_A": 1.662, "bader_charge_e": 3.29, "mean_born_charge_e": 3.82, "shift_against_O_pm_per_MV_per_cm": 0.22}, "Zr": {"coordination": 6.5, "bond_A": 2.136, "bader_charge_e": 2.69, "mean_born_charge_e": 5.28, "shift_against_O_pm_per_MV_per_cm": 0.49}, "O": {"coordination": 3.1, "bond_A": 2.079, "bader_charge_e": -1.36, "mean_born_charge_e": -2.6}}, "mean_stress_in_the_plane_GPa": 1.5, "effective_polar_frequency_per_cm": 349, "ions'_part_of_the_permittivity_33": {"linear": 12.4, "between fields of ±1 MV/cm": 12.4}}}}, "r²SCAN+rVV10_structure_of_the_tetragonal_phase": {"cell_A": [[10.612, 0.0, 0.0], [0.0, 10.097, 0.0], [0.592, 0.021, 10.095]], "fractional_positions": {"Si": "0.0034 0.9777 0.9997; 0.2485 0.5204 0.2515", "Zr": "0.0071 0.9990 0.4983; 0.9931 0.2280 0.2302; 0.0106 0.2280 0.7597; 0.9918 0.4789 0.9929; 0.9941 0.4985 0.4939; 0.9942 0.7451 0.2482; 0.0125 0.7458 0.7601; 0.2601 0.0191 0.2583; 0.2578 0.9996 0.7573; 0.2588 0.2701 0.0210; 0.2413 0.2701 0.4915; 0.2448 0.4991 0.7529; 0.2577 0.7530 0.0030; 0.2394 0.7523 0.4911; 0.4969 0.9994 0.0032; 0.4984 0.9836 0.5046; 0.5168 0.2412 0.2637; 0.4898 0.2473 0.7526; 0.5054 0.5091 0.0010; 0.5059 0.4837 0.5024; 0.5044 0.7385 0.2543; 0.4885 0.7370 0.7359; 0.7465 0.9889 0.2503; 0.7460 0.0144 0.7488; 0.7351 0.2568 0.9875; 0.7621 0.2508 0.4986; 0.7550 0.4986 0.2480; 0.7535 0.5145 0.7467; 0.7475 0.7595 0.9969; 0.7634 0.7611 0.5153", "O": "0.1606 0.1347 0.1410; 0.1016 0.1507 0.3867; 0.1604 0.1288 0.6392; 0.0814 0.0767 0.8903; 0.0913 0.3633 0.1102; 0.1705 0.4214 0.3609; 0.0914 0.3693 0.6120; 0.1503 0.3474 0.8646; 0.1696 0.6279 0.1601; 0.0784 0.6599 0.4049; 0.1511 0.6257 0.6379; 0.1030 0.6084 0.8895; 0.0823 0.8702 0.0911; 0.1489 0.8897 0.3617; 0.1008 0.8724 0.6133; 0.1735 0.8382 0.8463; 0.4067 0.1504 0.1315; 0.3535 0.1180 0.3959; 0.4133 0.1028 0.6466; 0.3371 0.1246 0.8904; 0.3310 0.4256 0.1432; 0.4090 0.3574 0.3916; 0.3440 0.3603 0.6389; 0.4012 0.3727 0.8948; 0.4212 0.6672 0.0939; 0.3329 0.6179 0.3445; 0.3945 0.6159 0.6070; 0.3514 0.6202 0.8643; 0.3355 0.9030 0.1126; 0.3977 0.8644 0.3751; 0.3501 0.8635 0.6227; 0.4126 0.8744 0.8721; 0.6616 0.1240 0.1263; 0.6025 0.1037 0.3744; 0.6556 0.1275 0.6221; 0.5915 0.1399 0.8804; 0.5903 0.3741 0.1250; 0.6604 0.3582 0.3708; 0.5963 0.3706 0.6292; 0.6494 0.3944 0.8769; 0.6610 0.6165 0.1150; 0.5895 0.5960 0.3562; 0.6464 0.6228 0.6145; 0.6034 0.6426 0.8675; 0.5909 0.8815 0.1362; 0.6485 0.8554 0.3837; 0.6055 0.8753 0.6367; 0.6624 0.9021 0.8950; 0.9209 0.0724 0.1080; 0.8507 0.1254 0.3564; 0.9079 0.1378 0.6123; 0.8429 0.1406 0.8596; 0.8452 0.3477 0.1197; 0.9148 0.3735 0.3608; 0.8386 0.3953 0.6046; 0.8984 0.3801 0.8553; 0.9164 0.5951 0.1386; 0.8393 0.6237 0.3791; 0.9018 0.6346 0.6285; 0.8542 0.6336 0.8761; 0.8307 0.8309 0.1573; 0.9005 0.8779 0.3869; 0.8574 0.8821 0.6442; 0.9190 0.8801 0.9067"}}, "notes_on_the_results": {"doubts": ["In every method the tetragonal cell has distorted with the cell's own period, and only 53% of the Hf and Zr that could have eight bonds keep them. That can halve its permittivity."]}, "run_times": ["one phase's search with PET-MAD, and its r²SCAN+rVV10 relaxations in our DFT code, 6 runs (96 atoms): 314 to 563 s each on 4 vCPUs (AMD EPYC).", "one phase's r²SCAN+rVV10 relaxations in our DFT code as a clamped film, with starts and steps from PET-MAD, 3 runs (96 atoms): 164 to 310 s each on 8 vCPUs (AMD EPYC).", "r²SCAN+rVV10 relaxations and responses to fields and strains, for 2 phases, in our DFT code (96 atoms): 4,033 s on 16 vCPUs (Intel Xeon).", "the phases relaxed again in r²SCAN, in our DFT code, with steps from PET-MAD (96 atoms): 226 s on 8 vCPUs (AMD EPYC).", "r²SCAN relaxations and responses to fields and strains, for 2 phases, in our DFT code (96 atoms): 2,232 s on 16 vCPUs (Intel Xeon).", "the phases relaxed again in PBEsol, in our DFT code, with steps from PET-MAD (96 atoms): 122 s on 8 vCPUs (AMD EPYC).", "PBEsol relaxations and responses to fields and strains, for 2 phases, in our DFT code (96 atoms): 525 s on 16 vCPUs (Intel Xeon).", "the phases relaxed again in LDA, in our DFT code, with steps from PET-MAD (96 atoms): 134 s on 8 vCPUs (AMD EPYC).", "LDA relaxations and responses to fields and strains, for 2 phases, in our DFT code (96 atoms): 876 s on 16 vCPUs (Intel Xeon).", "HSE06 single points in our DFT code, with a search for lower electronic states (96 atoms): 818 s on 16 vCPUs (Intel Xeon)."]}